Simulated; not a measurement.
{"formula": "BaMgPF", "space_group": "P4/nmm", "property": "lattice thermal conductivity", "of": {"temperature_K": 600}, "method": {"name": "the phonons' Boltzmann equation with three-phonon, four-phonon and isotope scattering, and wave-like tunnelling between branches, on forces from r²SCAN", "program": "The DFT code, phono3py 4.13 and FourPhonon 1.3, with our own scripts for the force constants", "known_error": "In our test of r²SCAN near 300 K on 44 crystals that are bonded in three dimensions, it lay typically 13% above single crystals' measured values and 50% above polycrystals', and one in ten was off by a factor of 2."}, "notes": ["The crystal is taken as perfectly ordered, and any mixing of its elements on one kind of site, as in a solid solution, would usually lower the conductivity, and greatly if their masses differ widely.", "The conductivity is a mean over directions, for the perfect lattice as it is at 0 K, whether or not that survives to this temperature.", "The force constants were fitted to the forces in 90 randomly displaced supercells, with Born charges found by perturbation theory with r²SCAN.", "The strongest bonds set the cubic forces' share, which says little of a loosely held atom.", "The carriers' medians are weighted by the heat that each mode carries, and that of the free path needn't be the product of the other two. These medians follow whichever modes still carry the heat, so more scattering can raise them.", "The carriers' speed along a direction is only its part that way, and the figures that name no direction are of the mean.", "Branches are counted from the lowest at each wavevector.", "The phonons' mesh has 1,183 wavevectors, and a listed mode's share of the heat is that of all its equivalent wavevectors together. The modes nearest Γ also stand for the longer waves that the mesh misses, so their shares, and those of the lowest frequencies, depend on the mesh.", "Tunnelling between branches is in the conductivity, and is left out of the shares of the heat and of the medians.", "Wavevectors q are in the reciprocal axes of the conventional cell.", "The remaining notes are on the crystal's structure and ground state.", "The gap in r²SCAN is typically 20 to 30% too narrow, by our tests."], "caution": "Some of these results are doubtful; see the notes after them.", "values": {"conductivity_W_per_m_K": 2.8, "conductivity_by_axis_W_per_m_K": {"a": 3.4, "b": 3.4, "c": 1.5}, "isotopically_pure_conductivity_W_per_m_K": 2.8, "conductivity_in_100_nm_grains_W_per_m_K": 2.1, "conductivity_by_axis_within_one_100_nm_grain_W_per_m_K": {"a": 2.8, "b": 2.8, "c": 0.82}, "frequency_below_which_heat_is_carried_in_100_nm_grains_cm-1": {"50%": 81, "90%": 233}, "percent_of_heat_by_the_lowest_three_branches_in_100_nm_grains": 47, "lattice_thermal_diffusivity_mm2_per_s": 1.5, "isochoric_heat_capacity_MJ_per_m3_K": 1.82, "heat_carriers": {"median_free_path_nm": 9.1, "median_speed_km_per_s": 2.3, "median_lifetime_ps": 5.1, "percent_of_heat_capacity_that_carries_half_the_heat": 2.5}, "heat_carriers_along_the_best_direction": {"median_speed_km_per_s": 1.7, "median_lifetime_ps": 3.3, "percent_of_heat_capacity_that_carries_half_the_heat": 2.5}, "heat_carriers_along_the_worst_direction": {"median_speed_km_per_s": 2.0, "median_lifetime_ps": 35, "percent_of_heat_capacity_that_carries_half_the_heat": 0.09}, "frequency_below_which_heat_is_carried_cm-1": {"50%": 56, "90%": 218}, "percent_of_heat_by_frequency_cm-1": {"0 to 50": 46, "50 to 100": 19, "100 to 150": 14, "150 to 200": 9, "200 to 250": 6, "250 to 300": 3, "over 300": 3}, "percent_of_heat_by_branch": {"1": 20, "2": 18, "3": 21, "4": 3, "5": 3, "6": 3, "7 to 24": 31}, "modes_that_carry_the_most_heat": [{"branch": 3, "at": "q = (0, 0, 1/7)", "equivalent_wavevectors": 2, "frequency_cm-1": 21, "speed_km_per_s": 4.2, "lifetime_ps": 120, "percent_of_heat": 4.8}, {"branch": 3, "at": "q = (1/13, 0, 0)", "equivalent_wavevectors": 4, "frequency_cm-1": 30, "speed_km_per_s": 4.7, "lifetime_ps": 33, "percent_of_heat": 4.4}, {"branch": 1, "at": "q = (1/13, 0, 1/7)", "equivalent_wavevectors": 8, "frequency_cm-1": 20, "speed_km_per_s": 2.4, "lifetime_ps": 68, "percent_of_heat": 3.7}, {"branch": 2, "at": "q = (1/13, 0, 0)", "equivalent_wavevectors": 4, "frequency_cm-1": 16, "speed_km_per_s": 2.6, "lifetime_ps": 74, "percent_of_heat": 3.1}, {"branch": 3, "at": "q = (1/13, 0, 1/7)", "equivalent_wavevectors": 8, "frequency_cm-1": 37, "speed_km_per_s": 4.2, "lifetime_ps": 15, "percent_of_heat": 2.7}, {"branch": 2, "at": "q = (1/13, 0, 1/7)", "equivalent_wavevectors": 8, "frequency_cm-1": 21, "speed_km_per_s": 2.5, "lifetime_ps": 32, "percent_of_heat": 1.9}, {"branch": 3, "at": "q = (1/13, 1/13, 0)", "equivalent_wavevectors": 4, "frequency_cm-1": 38, "speed_km_per_s": 3.8, "lifetime_ps": 22, "percent_of_heat": 1.6}, {"branch": 2, "at": "q = (1/13, 1/13, 0)", "equivalent_wavevectors": 4, "frequency_cm-1": 27, "speed_km_per_s": 2.9, "lifetime_ps": 35, "percent_of_heat": 1.5}], "heat_capacity_weighted_anharmonic_linewidth_percent_of_frequency": 3.2, "cubic_forces_at_classical_thermal_displacements_percent_of_harmonic": 27, "four_phonon_percent_of_heat_carrying_phonons_scattering": 13, "tunnelling_percent_of_conductivity": 6}, "structure": {"origin_choice": 2, "cell": {"a": 4.319, "c": 9.518}, "sites": [["Ba", "2c", 0.25, 0.25, 0.3404], ["Mg", "2a", 0.75, 0.25, 0], ["P", "2c", 0.25, 0.25, 0.8478], ["F", "2b", 0.75, 0.25, 0.5]], "relaxed_in": "r²SCAN", "starting_structure": "a calculated one, made by putting other elements into a structure from the Materials Project or the Crystallography Open Database and relaxing it with the learned potential PET-OMat"}, "ground_state": {"method": "r²SCAN", "program": "dft", "energy_above_hull_meV_per_atom": 0, "magnetic_order": "none"}, "notes_on_the_results": {"notes": ["The conductivity would be 17% higher without four-phonon scattering, and 3% lower in the relaxation-time approximation.", "Our own correction for the longest sound waves, which phono3py's mesh samples poorly, gives 10% of the conductivity.", "The grains' walls are taken to scatter every phonon. The conductivity in grains includes 0.17 W/(m K) of tunnelling, which was calculated again with the walls' scattering added to the modes' widths. The values by axis within one grain include tunnelling.", "Tunnelling isn't calculated again for the mean values without four-phonon scattering and with one isotope of each element, but is held at 0.17 W/(m K).", "By the fitted force constants, the lowest optical mode at Γ is 77 cm⁻¹, moving the atoms mostly perpendicular to c, with 39% of its kinetic energy on P, 35% on Mg and 24% on Ba; and the lowest mode of the waves that double the cell, at Z, is 38 cm⁻¹, moving the atoms mostly perpendicular to c, with 89% of its kinetic energy on Ba and 11% on F. Under 40 cm⁻¹ the fit can be off by tens of cm⁻¹, and can hide a weak instability. A mode can be low because its atoms are heavy, so these shares needn't show which atom is held most loosely.", "A separate calculation of its harmonic spectrum, by frozen waves, found no imaginary mode at its own wavevectors."]}, "run_times": {"this_property": ["Drawing of randomly displaced supercells: 1 s on 4 vCPUs (Intel Xeon).", "r²SCAN single point, 72 runs: from 8 s (24 atoms, 2×2×2 k-mesh) to 26 s (40 atoms, 6 k-points) on 4 vCPUs (AMD EPYC), summing to 20 min.", "r²SCAN single point, 22 runs (40 atoms): from 9 s (8 k-points) to 15 s (2×2×2 k-mesh) on 16 vCPUs (AMD EPYC), summing to 4.0 min.", "r²SCAN DFPT permittivity and Born charges with their ground state (8 atoms, 100 k-points, further k-points of its own for the field's response): 25 s on 16 vCPUs (AMD EPYC).", "phono3py and FourPhonon, phonon Boltzmann transport with three-phonon scattering and randomly sampled four-phonon processes, after a fit of force constants to given forces (8 atoms, 1,183 three-phonon q-points): 2.6 min on 16 vCPUs (AMD EPYC).", "Together these used 3.2 vCPU-hours."]}}